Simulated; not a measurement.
{"formula": "Cs2ZrCl6", "space_group": "Fm-3m", "property": "Bader charges", "method": {"name": "r²SCAN+rVV10, with Bader's analysis of the density", "program": "our DFT code", "known_error": "In our tests on over 100 crystals, our DFT code's and VASP's mean charges of an element differed by 0.01 e in the median, and by about 0.3 e at most, in perchlorates, where our DFT code's match a calculation with all the electrons."}, "notes": ["A Bader charge is not an oxidation state: in a salt it's usually smaller, and in an alloy it also counts how the atoms share the space.", "Our own script averages the atoms' charges, and gives any maximum of the density on a bond between two like atoms of a non-metal or metalloid to those atoms.", "The remaining notes are on the crystal's structure and ground state.", "The gap of a halide in r²SCAN+rVV10 is typically 25 to 35% too narrow, by our tests."], "values": {"mean_charges_e": {"Cs": 0.88, "Zr": 2.45, "Cl": -0.7}, "mean_basin_volumes_Å3": {"Cs": 36.0, "Zr": 11.5, "Cl": 31.6}}, "structure": {"cell": {"a": 10.312}, "sites": [["Cs", "8c", 0.25, 0.25, 0.25], ["Zr", "4a", 0, 0, 0], ["Cl", "24e", 0.24, 0, 0]], "relaxed_in": "r²SCAN+rVV10", "starting_structure": "a measured one from the Crystallography Open Database"}, "ground_state": {"method": "r²SCAN+rVV10", "program": "our DFT code", "energy_above_hull_meV_per_atom": 0, "magnetic_order": "none"}, "run_times": {"this_property": ["Our DFT code, r²SCAN+rVV10 single point with Bader charges (9 atoms, 5×5×5 k-mesh): 14 s on 4 vCPUs (AMD EPYC)."]}}